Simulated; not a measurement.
{"material": "Al₀.₈₁₂₅Ga₀.₁₈₇₅N/In₀.₃₁₂₅Al₀.₄₃₇₅Ga₀.₂₅N on GaN(0001)", "family": "junctions of wurtzite nitrides and oxides", "design": {"substrate": "GaN", "face": "0001", "first": "Al0.8125Ga0.1875N", "second": "In0.3125Al0.4375Ga0.25N"}, "junction": "Al₀.₈₁₂₅Ga₀.₁₈₇₅N/In₀.₃₁₂₅Al₀.₄₃₇₅Ga₀.₂₅N on GaN(0001)", "substrate": "GaN", "face": "0001", "method": "VASP 6.6.1, with our DFT code for larger cells. Each layer is strained to the substrate's lattice and relaxed in r²SCAN+rVV10. Its band edges are HSE06's, plus the shift that spin–orbit coupling gives the valence edge in r²SCAN. A superlattice of the two, relaxed in r²SCAN, lines them up. An alloy's conduction edge is the centre of its lowest unfolded valley. For the second layer, our DFT code then relaxed the small cell and several random ones of 256 atoms in r²SCAN+rVV10, under the same strain, and calculated their levels in HSE06. The random cells' mean edges take the place of the small cell's. They are lined up with that cell by the mean potential at their atoms. The two programs' energies are matched at the small cell's highest filled and lowest empty levels, and our DFT code's unfolded weights are scaled to match VASP's in the small cell. The superlattice, the spin–orbit shift and the structures that are shown are the small cell's.", "check_against_measurements": {"summary": "Against ten measured wurtzite junctions, all with GaN or ZnO as one side, changes in the barrier for holes were worse than predicting none. That comes from ScAlN on GaN, which missed a second-hand value (Jin et al., 2020, as quoted by Lonergan et al., 2026) by 0.79 eV. Our DFT code gives the same barrier within 0.01, and the cause is unchecked. Scandium was left out of these rules after that was seen. The other nine missed by 0.07 on average, where their measured barriers average only 0.11 and none is over 0.25, so they miss the bar too. Of four barriers for electrons, two came out at about half the measured value, and one at over twice it. Larger barriers are unchecked, and the gaps weren't scored.", "properties": {"barrier for electrons": {"bar": "missed, with only four measured junctions against the six needed, which were 0.18 eV off on barriers that average 0.33", "least_change_taken_as_resolved": "0.35 eV"}, "barrier for holes": {"bar": "missed, with an error in a change of 0.25 eV, or 0.09 without one junction with scandium, where predicting no change has 0.17 and the bar is half of that", "least_change_taken_as_resolved": "0.35 eV"}}, "failed": {"barrier for holes, counting one junction with scandium, which was then left out of the family": "an error in a change of 0.25 eV, against a bar of 0.09 and 0.17 for predicting no change"}}, "limits": "The atoms are at rest and the interfaces abrupt. Each layer is taken as coherent and uniform, whether or not it could be grown so. This method's gaps are mostly too small, by up to about 0.3 eV in cubic III–V compounds, 0.5 in cubic II–VI ones and 0.9 in ZnO, so it can close a narrow gap that is really open. On this polar face the layers' polarisation gives them fields. The barriers are the steps at the interfaces, without those. In the second layer, the small cell lines indium up in a chain, which tends to lift and split its top valence levels. That is why the edges are from larger cells. The splitting and the structures that are shown, the superlattice's too, have the chain, and aren't the random alloy's. The random cells' standard errors are only from the scatter between them, and their edges aren't known to have converged with their size. In the second layer, the highest level of some random cells is a tail state with little of Γ's weight, and their band itself lies lower. The alloy of the first layer has only its small cell. An alloy's small cell can split its top valence bands without any strain, which lifts its valence edge. The small cell also mixes the valleys, so the conduction edge can lie 0.3 eV or more above the cell's lowest level, and is then uncertain by about 0.1. The line-up is the mean over two cuts of the alloy's cell, of which the first is shown. The check against measurements was made without the larger cells, so it doesn't test that step.", "definition": "A barrier is the step in energy that a carrier meets in passing from the first layer into the second, as the mean of the superlattice's two interfaces. For electrons it is the second layer's conduction edge less the first's, and for holes the first layer's valence edge less the second's.", "barriers_eV": {"HSE06": {"electrons": -1.422, "holes": -0.432}, "HSE06 with spin–orbit coupling": {"electrons": -1.422, "holes": -0.434}}, "alignment_as_calculated": "of type I, with both carriers in the second layer", "fields_along_0001_in_the_superlattices_layers_MV_per_cm": [6.3, -5.4], "first_layer": {"material": "Al0.8125Ga0.1875N", "cell": "one special quasirandom structure of 32 atoms", "unstrained_a_by_Vegards_law_A": 3.117, "mean_strain_in_plane_percent": 2.09, "strain_along_growth_axis_percent": -1.05, "mean_tensile_stress_in_plane_GPa": 9.5, "mean_bond_lengths_A": {"Al–N": 1.911, "Ga–N": 1.961}, "band_gap_eV": {"HSE06": 4.669, "HSE06 with spin–orbit coupling": 4.669}, "HSE06_valleys_above_conduction_edge_eV": {"Γ": [0.0], "U": [1.28, 1.28, 1.28], "K": [1.68], "M": [1.86, 1.84, 1.84]}, "r2SCAN_splitting_of_top_two_valence_bands_by_strain_and_the_cells_low_symmetry_eV": 0.311, "structure_before_relaxing": {"cell_A": [[6.364, 0.0, 0.0], [-3.182, 5.511, 0.0], [0.0, 0.0, 9.897]], "symbols": ["Al", "N", "Al", "N", "Al", "N", "Al", "N", "Al", "N", "Al", "N", "Al", "N", "Ga", "N", "Ga", "N", "Al", "N", "Al", "N", "Al", "N", "Ga", "N", "Al", "N", "Al", "N", "Al", "N"], "positions_A": [[0.0, 1.837, 1.237], [0.0, 1.837, 3.093], [1.591, 0.919, 3.711], [1.591, 0.919, 0.619], [0.0, 1.837, 6.185], [0.0, 1.837, 8.041], [1.591, 0.919, 8.66], [1.591, 0.919, 5.567], [-1.591, 4.593, 1.237], [-1.591, 4.593, 3.093], [0.0, 3.674, 3.711], [0.0, 3.674, 0.619], [-1.591, 4.593, 6.185], [-1.591, 4.593, 8.041], [0.0, 3.674, 8.66], [0.0, 3.674, 5.567], [3.182, 1.837, 1.237], [3.182, 1.837, 3.093], [4.773, 0.919, 3.711], [4.773, 0.919, 0.619], [3.182, 1.837, 6.185], [3.182, 1.837, 8.041], [4.773, 0.919, 8.66], [4.773, 0.919, 5.567], [1.591, 4.593, 1.237], [1.591, 4.593, 3.093], [3.182, 3.674, 3.711], [3.182, 3.674, 0.619], [1.591, 4.593, 6.185], [1.591, 4.593, 8.041], [3.182, 3.674, 8.66], [3.182, 3.674, 5.567]]}, "structure_after_relaxing": {"cell_A": [[6.364, 0.0, 0.0], [-3.182, 5.511, 0.0], [0.0, 0.0, 9.915]], "symbols": ["Al", "N", "Al", "N", "Al", "N", "Al", "N", "Al", "N", "Al", "N", "Al", "N", "Ga", "N", "Ga", "N", "Al", "N", "Al", "N", "Al", "N", "Ga", "N", "Al", "N", "Al", "N", "Al", "N"], "positions_A": [[0.001, 1.831, 1.225], [-0.001, 1.833, 3.133], [1.588, 0.917, 3.703], [1.556, 0.898, 0.632], [0.002, 1.836, 6.159], [0.003, 1.798, 8.053], [1.588, 0.917, 8.637], [1.591, 0.918, 5.602], [-1.595, 4.597, 1.225], [-1.595, 4.594, 3.133], [-0.005, 3.671, 3.698], [-0.034, 3.655, 0.688], [-1.592, 4.595, 6.159], [-1.624, 4.615, 8.053], [-0.003, 3.673, 8.639], [-0.003, 3.672, 5.603], [3.183, 1.838, 1.214], [3.183, 1.838, 3.181], [4.776, 0.922, 3.715], [4.809, 0.94, 0.608], [3.18, 1.836, 6.167], [3.178, 1.835, 8.076], [4.775, 0.92, 8.623], [4.773, 0.922, 5.612], [1.598, 4.597, 1.225], [1.594, 4.595, 3.19], [3.187, 3.675, 3.715], [3.218, 3.695, 0.608], [1.591, 4.593, 6.155], [1.622, 4.611, 8.055], [3.184, 3.675, 8.623], [3.185, 3.672, 5.612]]}}, "second_layer": {"material": "In0.3125Al0.4375Ga0.25N", "cell": "one special quasirandom structure of 32 atoms, and 6 random cells of 256 for its edges", "unstrained_a_by_Vegards_law_A": 3.26, "mean_strain_in_plane_percent": -2.39, "strain_along_growth_axis_percent": 1.69, "mean_tensile_stress_in_plane_GPa": -9.6, "mean_bond_lengths_A": {"Al–N": 1.898, "Ga–N": 1.949, "In–N": 2.095}, "band_gap_eV": {"HSE06": 2.815, "HSE06 with spin–orbit coupling": 2.813}, "standard_errors_of_the_random_cells_mean_eV": {"valence_edge": 0.017, "conduction_edge": 0.004, "gap": 0.021}, "small_cells_HSE06_valleys_above_its_own_conduction_edge_eV": {"Γ": [0.0], "U": [2.12, 2.19, 2.15], "K": [2.74], "M": [3.11, 3.13, 3.16]}, "small_cells_r2SCAN_splitting_of_top_two_valence_bands_by_strain_and_its_low_symmetry_eV": 0.108, "small_cells_own_highest_level_above_the_valence_edge_eV": 0.118, "structure_before_relaxing": {"cell_A": [[6.364, 0.0, 0.0], [-3.182, 5.511, 0.0], [0.0, 0.0, 10.664]], "symbols": ["In", "N", "Al", "N", "Ga", "N", "Al", "N", "Al", "N", "In", "N", "Ga", "N", "Al", "N", "Ga", "N", "Al", "N", "In", "N", "In", "N", "Al", "N", "Ga", "N", "In", "N", "Al", "N"], "positions_A": [[0.0, 1.837, 1.333], [0.0, 1.837, 3.332], [1.591, 0.919, 3.999], [1.591, 0.919, 0.666], [0.0, 1.837, 6.665], [0.0, 1.837, 8.664], [1.591, 0.919, 9.331], [1.591, 0.919, 5.998], [-1.591, 4.593, 1.333], [-1.591, 4.593, 3.332], [0.0, 3.674, 3.999], [0.0, 3.674, 0.666], [-1.591, 4.593, 6.665], [-1.591, 4.593, 8.664], [0.0, 3.674, 9.331], [0.0, 3.674, 5.998], [3.182, 1.837, 1.333], [3.182, 1.837, 3.332], [4.773, 0.919, 3.999], [4.773, 0.919, 0.666], [3.182, 1.837, 6.665], [3.182, 1.837, 8.664], [4.773, 0.919, 9.331], [4.773, 0.919, 5.998], [1.591, 4.593, 1.333], [1.591, 4.593, 3.332], [3.182, 3.674, 3.999], [3.182, 3.674, 0.666], [1.591, 4.593, 6.665], [1.591, 4.593, 8.664], [3.182, 3.674, 9.331], [3.182, 3.674, 5.998]]}, "structure_after_relaxing": {"cell_A": [[6.364, 0.0, 0.0], [-3.182, 5.511, 0.0], [0.0, 0.0, 10.688]], "symbols": ["In", "N", "Al", "N", "Ga", "N", "Al", "N", "Al", "N", "In", "N", "Ga", "N", "Al", "N", "Ga", "N", "Al", "N", "In", "N", "In", "N", "Al", "N", "Ga", "N", "In", "N", "Al", "N"], "positions_A": [[0.045, 1.85, 1.381], [0.011, 1.711, 3.471], [1.573, 0.882, 3.996], [1.682, 0.833, 0.545], [0.014, 1.801, 6.668], [0.125, 1.899, 8.668], [1.594, 0.919, 9.353], [1.513, 0.83, 5.905], [-1.59, 4.612, 1.259], [-1.67, 4.705, 3.151], [-0.037, 3.713, 4.05], [-0.007, 3.809, 0.594], [-1.618, 4.595, 6.74], [-1.615, 4.59, 8.754], [-0.005, 3.676, 9.362], [-0.094, 3.627, 6.151], [3.146, 1.829, 1.38], [3.158, 1.789, 3.376], [4.781, 0.897, 3.951], [4.676, 0.842, 0.838], [3.18, 1.846, 6.662], [3.054, 1.932, 8.786], [4.772, 0.942, 9.442], [4.868, 0.951, 5.84], [1.582, 4.581, 1.326], [1.657, 4.661, 3.224], [3.199, 3.703, 3.892], [3.18, 3.703, 0.684], [1.645, 4.587, 6.745], [1.606, 4.452, 8.849], [3.18, 3.674, 9.451], [3.306, 3.742, 5.824]]}}, "superlattice_before_relaxing": {"cell_A": [[6.364, 0.0, 0.0], [-3.182, 5.511, 0.0], [0.0, 0.0, 30.904]], "symbols": ["Al", "N", "Al", "N", "Al", "N", "Al", "N", "Al", "N", "Al", "N", "Al", "N", "Ga", "N", "Ga", "N", "Al", "N", "Al", "N", "Al", "N", "Ga", "N", "Al", "N", "Al", "N", "Al", "N", "Al", "N", "Al", "N", "Al", "N", "Al", "N", "Ga", "N", "Al", "N", "Ga", "N", "Al", "N", "In", "N", "Al", "N", "Ga", "N", "Al", "N", "Al", "N", "In", "N", "Ga", "N", "Al", "N", "Ga", "N", "Al", "N", "In", "N", "In", "N", "Al", "N", "Ga", "N", "In", "N", "Al", "N", "In", "N", "Al", "N", "Al", "N", "In", "N", "Ga", "N", "Al", "N", "Al", "N", "Ga", "N"], "positions_A": [[0.001, 1.831, 1.225], [-0.001, 1.833, 3.133], [1.588, 0.917, 3.703], [1.556, 0.898, 0.632], [0.002, 1.836, 6.159], [0.003, 1.798, 8.053], [1.588, 0.917, 8.637], [1.591, 0.918, 5.602], [-1.595, 4.597, 1.225], [-1.595, 4.594, 3.133], [-0.005, 3.671, 3.698], [-0.034, 3.655, 0.688], [-1.592, 4.595, 6.159], [-1.624, 4.615, 8.053], [-0.003, 3.673, 8.639], [-0.003, 3.672, 5.603], [3.183, 1.838, 1.214], [3.183, 1.838, 3.181], [4.776, 0.922, 3.715], [4.809, 0.94, 0.608], [3.18, 1.836, 6.167], [3.178, 1.835, 8.076], [4.775, 0.92, 8.623], [4.773, 0.922, 5.612], [1.598, 4.597, 1.225], [1.594, 4.595, 3.19], [3.187, 3.675, 3.715], [3.218, 3.695, 0.608], [1.591, 4.593, 6.155], [1.622, 4.611, 8.055], [3.184, 3.675, 8.623], [3.185, 3.672, 5.612], [0.001, 1.831, 11.139], [-0.001, 1.833, 13.048], [1.588, 0.917, 13.618], [1.556, 0.898, 10.546], [-1.595, 4.597, 11.139], [-1.595, 4.594, 13.048], [-0.005, 3.671, 13.612], [-0.034, 3.655, 10.603], [3.183, 1.838, 11.128], [3.183, 1.838, 13.095], [4.776, 0.922, 13.629], [4.809, 0.94, 10.523], [1.598, 4.597, 11.14], [1.594, 4.595, 13.105], [3.187, 3.675, 13.629], [3.218, 3.695, 10.523], [0.045, 1.85, 16.253], [0.011, 1.711, 18.342], [1.573, 0.882, 18.868], [1.682, 0.833, 15.417], [0.014, 1.801, 21.54], [0.125, 1.899, 23.54], [1.594, 0.919, 24.225], [1.513, 0.83, 20.777], [-1.59, 4.612, 16.131], [-1.67, 4.705, 18.023], [-0.037, 3.713, 18.922], [-0.007, 3.809, 15.466], [-1.618, 4.595, 21.612], [-1.615, 4.59, 23.626], [-0.005, 3.676, 24.234], [-0.094, 3.627, 21.023], [3.146, 1.829, 16.252], [3.158, 1.789, 18.248], [4.781, 0.897, 18.823], [4.676, 0.842, 15.71], [3.18, 1.846, 21.534], [3.054, 1.932, 23.658], [4.772, 0.942, 24.314], [4.868, 0.951, 20.712], [1.582, 4.581, 16.198], [1.657, 4.661, 18.096], [3.199, 3.703, 18.764], [3.18, 3.703, 15.556], [1.645, 4.587, 21.617], [1.606, 4.452, 23.721], [3.18, 3.674, 24.323], [3.306, 3.742, 20.696], [0.045, 1.85, 26.941], [0.011, 1.711, 29.03], [1.573, 0.882, 29.556], [1.682, 0.833, 26.105], [-1.59, 4.612, 26.819], [-1.67, 4.705, 28.711], [-0.037, 3.713, 29.61], [-0.007, 3.809, 26.154], [3.146, 1.829, 26.94], [3.158, 1.789, 28.936], [4.781, 0.897, 29.511], [4.676, 0.842, 26.398], [1.582, 4.581, 26.886], [1.657, 4.661, 28.784], [3.199, 3.703, 29.452], [3.18, 3.703, 26.244]]}, "superlattice_after_relaxing": {"cell_A": [[6.364, 0.0, 0.0], [-3.182, 5.511, 0.0], [0.0, 0.0, 30.904]], "symbols": ["Al", "N", "Al", "N", "Al", "N", "Al", "N", "Al", "N", "Al", "N", "Al", "N", "Ga", "N", "Ga", "N", "Al", "N", "Al", "N", "Al", "N", "Ga", "N", "Al", "N", "Al", "N", "Al", "N", "Al", "N", "Al", "N", "Al", "N", "Al", "N", "Ga", "N", "Al", "N", "Ga", "N", "Al", "N", "In", "N", "Al", "N", "Ga", "N", "Al", "N", "Al", "N", "In", "N", "Ga", "N", "Al", "N", "Ga", "N", "Al", "N", "In", "N", "In", "N", "Al", "N", "Ga", "N", "In", "N", "Al", "N", "In", "N", "Al", "N", "Al", "N", "In", "N", "Ga", "N", "Al", "N", "Al", "N", "Ga", "N"], "positions_A": [[-0.011, 1.784, 1.196], [-0.011, 1.797, 3.104], [1.579, 0.9, 3.704], [1.556, 0.854, 0.565], [-0.004, 1.824, 6.165], [0.0, 1.791, 8.05], [1.584, 0.912, 8.654], [1.587, 0.909, 5.591], [-1.611, 4.579, 1.244], [-1.615, 4.579, 3.132], [-0.014, 3.646, 3.68], [-0.046, 3.635, 0.784], [-1.594, 4.583, 6.161], [-1.624, 4.611, 8.047], [-0.005, 3.666, 8.658], [-0.008, 3.657, 5.583], [3.176, 1.811, 1.172], [3.175, 1.818, 3.142], [4.768, 0.904, 3.716], [4.789, 0.9, 0.525], [3.174, 1.822, 6.181], [3.176, 1.828, 8.079], [4.775, 0.915, 8.642], [4.765, 0.911, 5.602], [1.604, 4.581, 1.232], [1.594, 4.578, 3.181], [3.178, 3.653, 3.722], [3.217, 3.681, 0.559], [1.583, 4.58, 6.161], [1.618, 4.606, 8.053], [3.182, 3.672, 8.631], [3.178, 3.655, 5.607], [0.001, 1.836, 11.178], [0.002, 1.849, 13.09], [1.611, 0.919, 13.629], [1.553, 0.902, 10.558], [-1.598, 4.596, 11.159], [-1.597, 4.597, 13.055], [-0.001, 3.706, 13.655], [-0.033, 3.655, 10.612], [3.185, 1.848, 11.145], [3.188, 1.86, 13.096], [4.762, 0.925, 13.649], [4.814, 0.942, 10.535], [1.604, 4.596, 11.163], [1.605, 4.599, 13.112], [3.191, 3.686, 13.68], [3.22, 3.7, 10.518], [0.015, 1.843, 16.221], [0.018, 1.73, 18.33], [1.587, 0.907, 18.85], [1.697, 0.848, 15.495], [0.023, 1.822, 21.531], [0.13, 1.909, 23.55], [1.595, 0.923, 24.223], [1.518, 0.852, 20.773], [-1.582, 4.628, 16.168], [-1.66, 4.722, 18.055], [-0.009, 3.734, 18.894], [0.007, 3.832, 15.551], [-1.613, 4.611, 21.592], [-1.613, 4.597, 23.628], [-0.005, 3.683, 24.232], [-0.088, 3.645, 21.013], [3.186, 1.833, 16.224], [3.186, 1.806, 18.242], [4.797, 0.928, 18.836], [4.684, 0.851, 15.518], [3.182, 1.864, 21.529], [3.053, 1.937, 23.665], [4.776, 0.95, 24.3], [4.875, 0.97, 20.729], [1.597, 4.625, 16.18], [1.677, 4.712, 18.088], [3.206, 3.723, 18.749], [3.189, 3.72, 15.595], [1.646, 4.601, 21.613], [1.606, 4.458, 23.728], [3.182, 3.68, 24.313], [3.305, 3.757, 20.697], [0.037, 1.842, 26.939], [-0.004, 1.691, 29.047], [1.577, 0.883, 29.551], [1.677, 0.828, 26.116], [-1.598, 4.607, 26.823], [-1.691, 4.693, 28.733], [-0.029, 3.707, 29.569], [-0.012, 3.806, 26.17], [3.144, 1.831, 26.923], [3.152, 1.784, 28.93], [4.758, 0.882, 29.507], [4.671, 0.84, 26.395], [1.583, 4.579, 26.872], [1.663, 4.656, 28.776], [3.177, 3.683, 29.476], [3.179, 3.703, 26.244]]}, "run_times": ["r²SCAN+rVV10 relaxation of the 32-atom cell in our DFT code (32 atoms): 24 s on 16 vCPUs (Intel Xeon).", "HSE06 levels of the 32-atom cell in our DFT code (32 atoms): 32 s on 16 vCPUs (Intel Xeon).", "r²SCAN+rVV10 relaxation of a random cell of 256 atoms in our DFT code, 6 runs (256 atoms): 121 to 434 s each on 32 vCPUs (AMD EPYC, Intel Xeon).", "HSE06 levels of a random cell of 256 atoms in our DFT code, 6 runs (256 atoms): 116 to 326 s each on 32 vCPUs (AMD EPYC, Intel Xeon)."]}